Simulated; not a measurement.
{"formula": "SrPdSnGe2", "space_group": "I4mm", "property": "surface energy and work function", "of": {"face": "(1 0 1)", "terminations": ["half a plane of Sr, with Ge at 1.08 Å beneath it as cut", "half a plane of Sr, with Ge at 1.04 Å beneath it as cut"]}, "method": {"name": "r²SCAN on a slab", "program": "dft", "known_error": "In our r²SCAN tests, work functions were 0.2 eV too low on average and up to 0.7 (37 faces of 16 crystals), and five elements' mean surface energies within 21% of measurement; compounds' are untested."}, "notes": ["The surface stress is rough: in our test on one face of a metal, it went from 0.8 to 1.9 N/m with the mesh and the thickness.", "The cut leaves half of one plane on each side, and a face that ends in a whole plane can have very different values.", "The cut breaks 15.0 Sr–Ge (3.46 to 3.55 Å), 9.4 Sr–Pd (3.65 to 3.66 Å), 7.5 Sr–Sn (3.46 Å), 3.8 Pd–Ge (2.53 Å) and 3.8 Sn–Ge (2.82 Å) bonds per nm², for the two new faces together.", "The slab's two sides differ, so its energy and stress are their means, and any pair of numbers is in the order of the terminations.", "The slab is bare and stoichiometric. A learned potential (PET-OMat) chose its cut and starting positions, from which r²SCAN relaxed it, with its middle held. A reconstruction may have been missed, and no other thickness was tried.", "The values leave out spin–orbit coupling."], "values": {"mean_surface_energy_J_per_m2": 0.83, "work_function_eV": [3.06, 3.12], "mean_tensile_surface_stress_averaged_over_directions_N_per_m": 1.0, "outer_atoms_move_out_from_slab_middle_A": [{"Sr": -0.33}, {"Sr": -0.39}]}, "structure": {"cell": {"a": 4.649, "c": 10.48}, "sites": [["Sr", "2a", 0, 0, 0], ["Pd", "2a", 0, 0, 0.3496], ["Sn", "2a", 0, 0, 0.6025], ["Ge", "4b", 0, 0.5, 0.2554]], "relaxed_in": "r²SCAN", "starting_structure": "a calculated one from the Open Quantum Materials Database", "slab": {"atoms": 40, "thickness_A": 17.0, "surface_cell": {"a": 4.65, "b": 11.47, "gamma": 90.0}}}, "ground_state": {"method": "r²SCAN", "program": "dft", "energy_above_hull_meV_per_atom": 31, "magnetic_order": "none"}, "notes_on_the_results": {"notes": ["Another cut of this face gives 0.86 J/m², as the mean of its two sides."]}, "run_times": {"this_property": ["The learned potential PET-OMat, first guess at the structure, which DFT may not use (5 atoms): 8 s on 4 vCPUs (AMD EPYC).", "The learned potential PET-OMat, screening and relaxations of candidate slabs, 4 runs (at most 112 atoms): from 31 s (1 face) to 3.5 min (12 faces) on 16 vCPUs (AMD EPYC), summing to 5.3 min.", "r²SCAN relaxation in a fixed cell, 5 runs (cell with vacuum): from 25 s (15 atoms, 64 k-points, 4 steps) to 2.8 min (40 atoms, 32 k-points, 5 steps) on 16 vCPUs, summing to 5.4 min.", "r²SCAN single point, 7 runs: from 27 s (5 atoms, 2,016 k-points) to 86 s (40 atoms, 60 k-points, cell with vacuum) on 16 vCPUs (AMD EPYC), summing to 5.0 min.", "r²SCAN single point, 3 runs: from 83 s (15 atoms, 144 k-points, cell with vacuum) to 1.8 min (5 atoms, 2,304 k-points) on 4 vCPUs (Intel Xeon), summing to 4.6 min.", "Together these used 4.5 vCPU-hours.", "These runs were for 5 cuts of its faces together."]}}